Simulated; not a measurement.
{"property": "adsorption energy", "adsorbate": "AlMe2Cl", "adsorbate_name": "chlorodimethylaluminium", "adsorbate_formula": "C2H6AlCl", "surface": "bare Ru(0001)", "series": ["Adsorption of the methylaluminium chlorides on bare Ru(0001), changing the number of Cl", "Adsorption of compounds of Al on bare Ru(0001), changing the ligands", "Adsorption of AlMe2Cl on the close-packed faces of bare metals, changing the metal", "Adsorption of AlMe2Cl on the metals, nitrides and oxides that meet in selective deposition, changing the surface", "Adsorption of AlMe2Cl on Ru(0001), changing how the surface is ended"], "definition": "The energy of the slab with one adsorbate, less those of the relaxed clean slab and the free adsorbate, so that a negative one means binding. It has no zero-point, thermal or spin–orbit term.", "method": "Plane-wave PAW DFT, with a dipole correction and Gaussian smearing of 0.2 eV, extrapolated to none. r²SCAN+rVV10 relaxed the slabs at a cutoff of 570 eV with a shifted 2×2 mesh, and their energies are single points with a shifted 3×3 mesh. rev-vdW-DF2 and vdW-DF2 each relaxed the lowest structure and its references again, with no search of its own (so a looser form may be lower in it) and with the slab scaled to its own lattice, at 510 eV (570 for vdW-DF2). The free adsorbate is in a box, at Γ with 0.01 eV of smearing, relaxed from a conformer that the learned potential OrbMol chose. The DFT code's cutoffs are the middle of a smooth edge, and its single points have its search for lower electronic states. The slab's runs have no spin.", "slab": "The slab was cut from the bulk crystal, with 4 atomic layers. The lowest 2 are held at the bulk's places. Its cell has 64 Ru, and one adsorbate on one side, which is 0.99 per nm².", "search": "The learned potential PET-MAD with D3 and another learned potential proposed poses from 240 starts and 72 further moves. DFT took a few steps in 11 trials, and went on to relax 9. The search was for the whole molecule, and didn't look for its reactions, whose products may lie much lower. Starts were put in contact, so a barrier may lie between the gas and a structure here.", "known_errors": "Against 16 measured energies of NH₃ and small organic molecules on Cu, Ag, Au and Pt, r²SCAN+rVV10 failed our check. It missed them by 0.22 eV on average (31% of their mean), always binding too strongly, and changes between like cases by 0.22 eV (42%). The other methods' errors in the energies were 11% in rev-vdW-DF2, 34% in vdW-DF2 and 55% in RPBE (4 cases). None of those adsorbates had Al or Cl. Against the RPA on its own structures, on Cu, Ru, Mo and TiN, r²SCAN+rVV10 bound molecules more strongly by 0.42 eV on average (44%, in 38 cases), and atoms and radicals by 0.45 eV (12%, in 17). rev-vdW-DF2 did so by 21% and 13%. In 70 random cases, two searches that were at least as thorough as this one differed by over 0.05 eV in five (by up to 1.2 eV, or about 50%), and in a sixth only one of them found a minimum with the molecule whole. So a lower structure is missed in a few per cent or more. In 25 cases, 1.3 to 2 times the area moved the energy by 0.02 eV on average (1%), and 0.19 at most. On ten metallic faces two more held layers moved CO's and O's energies by 0.06 eV on average (2%), and by 0.13 at most.", "notes": ["The energies count from a single molecule, but its vapour can be largely dimers or larger clusters, from which it would bind less strongly."], "adsorption_energy_eV": {"r²SCAN+rVV10": -2.27, "rev-vdW-DF2": -1.87, "vdW-DF2": -1.01}, "agreement": "The 3 functionals agree on the sign. They span 1.26 eV, or 56% of r²SCAN+rVV10's value.", "the_same_from_half_of_[AlMe2Cl]2_eV": {"r²SCAN+rVV10": -1.55, "rev-vdW-DF2": -1.23, "vdW-DF2": -0.48}, "lower_product_from_another_start": {"about": "So in r²SCAN+rVV10 the whole adsorbate is at best metastable. The barrier to this wasn't calculated and may be high, and other products may lie lower.", "binding": "It is split into CH3Al (bonded to the surface's Ru), CH3 (bonded to the surface's Ru) and Cl (bonded to the surface's Ru). Within the adsorbate 1 Al–C and 1 Al–Cl bonds opened.", "energy_from_the_same_zero_eV": {"r²SCAN+rVV10": -3.21, "rev-vdW-DF2": -2.9, "vdW-DF2": -1.35}}, "log10_of_the_desorption_rate_per_s": {"about": "Only an estimate, which takes the binding energy for the barrier. Its prefactor of 1e16 per second is assumed, and could be off by two or three powers of ten. Each 0.1 eV of error in the energy is about another, and r²SCAN+rVV10 mostly binds too strongly, so the true rate is probably higher, and may lie outside the range. A reaction may come first.", "150 °C": {"r²SCAN+rVV10": -11, "range_over_the_functionals": [-11, 4]}, "300 °C": {"r²SCAN+rVV10": -4, "range_over_the_functionals": [-4, 7]}}, "in_r²SCAN+rVV10": {"geometry": {"about": "A bond here is a distance within 0.4 Å of the sum of two covalent radii, or 0.3 Å with H.", "binding": "Its Al is bonded to 3 Ru of the surface; its Cl is bonded to 1 Ru of the surface; 2 of its C are each bonded to 1 Ru of the surface.", "bonds_to_the_surface": {"adsorbate Al (which had bonds to 2 C and 1 Cl) to surface Ru": {"ang": [2.51, 2.51, 2.62], "bond_index_ICOBI": [0.28, 0.28, 0.27]}, "adsorbate Cl (which had bonds to 1 Al) to surface Ru": {"ang": [2.54], "bond_index_ICOBI": [0.23]}, "adsorbate C (which had bonds to 1 Al and 3 H) to surface Ru": {"ang": [2.53, 2.53], "bond_index_ICOBI": [0.18, 0.18]}}, "height_of_its_lowest_Al_over_the_outermost_Ru_ang": 2.01, "its_most_changed_bonds_free_and_adsorbed_ang": {"Al–Cl": [[2.112, 2.228]], "Al–C": [[1.937, 2.0], [1.937, 2.0]], "C–H": [[1.093, 1.107], [1.094, 1.107], [1.091, 1.095], [1.091, 1.095]]}, "angles_free_and_adsorbed_deg": {"at its bonded Al": [[116.4, 116.5, 127.1], [109.9, 109.9, 118.1]]}, "largest_move_in_the_slab_but_for_H_ang": {"Ru": 0.12}, "shortest_distance_to_its_periodic_images_ang": 5.71}, "parts_of_the_energy_eV": {"straining_the_slab": 0.27, "straining_the_adsorbate": 0.7, "between_its_periodic_images_without_the_slab": -0.01, "joining_the_two_in_those_shapes": -3.23}, "rVV10's_term_within_the_whole_eV": -0.62, "bader_charges_e": {"net_on_the_adsorbate's_atoms": 0.27, "at_its_closest_bonds_before_and_after": {"adsorbate Al (which had bonds to 2 C and 1 Cl)": [2.36, 2.34], "adsorbate Cl (which had bonds to 1 Al)": [-0.85, -0.74], "adsorbate C (which had bonds to 1 Al and 3 H)": [-0.77, -0.75], "surface Ru": [-0.06, -0.18]}}, "dipole_of_the_free_adsorbate_debye": 2.09, "work_function_clean_and_covered_eV": [5.15, 4.41], "d_band_centre_of_the_clean_site_from_the_fermi_level_eV": {"Ru": -1.59}, "other_relaxed_structures": [{"binding": "Its Al is bonded to 3 Ru of the surface; its Cl is bonded to 1 Ru of the surface; 1 of its C is bonded to 1 Ru of the surface.", "closest_bonds": ["adsorbate Al (which had bonds to 2 C and 1 Cl) to surface Ru, 2.45 Å", "adsorbate Al (which had bonds to 2 C and 1 Cl) to surface Ru, 2.50 Å"], "energy_from_the_same_zero_eV": -2.27}, {"binding": "Its Al is bonded to 3 Ru of the surface; its Cl is bonded to 1 Ru of the surface; 2 of its C are each bonded to 1 Ru of the surface.", "closest_bonds": ["adsorbate Al (which had bonds to 2 C and 1 Cl) to surface Ru, 2.53 Å", "adsorbate Al (which had bonds to 2 C and 1 Cl) to surface Ru, 2.53 Å"], "energy_from_the_same_zero_eV": -2.22}], "structure": {"about": "In Å, from the slab's nearest atom, with z along the outward normal.", "cell_ang": [[10.788, 0.0, 0.0], [-5.394, 9.343, 0.0], [0.0, 0.0, 27.0]], "adsorbate": ["Al 1.35 0.87 1.93", "C 1.47 2.78 2.51", "H 1.50 3.72 1.93", "H 2.39 2.80 3.11", "H 0.59 2.90 3.15", "C -0.24 -0.19 2.52", "H -0.79 0.52 3.15", "H 0.19 -0.99 3.12", "H -1.03 -0.69 1.92", "Cl 3.22 -0.21 2.47"], "nearest_atoms_of_the_slab": ["Ru 0.00 0.00 0.00", "Ru 1.43 2.47 0.00", "Ru 2.85 0.00 -0.03", "Ru -1.28 -2.32 -0.10", "Ru 2.79 4.75 -0.10", "Ru 0.05 4.74 -0.10", "Ru -2.65 0.06 -0.10", "Ru 4.12 -2.31 -0.10", "Ru 5.49 0.06 -0.10", "Ru 1.42 -2.33 -0.09", "Ru 4.16 2.41 -0.09", "Ru -1.31 2.40 -0.09"]}}, "as_the_other_functionals_relaxed_it": {"rev-vdW-DF2": {"lattice_longer_by_percent": 0.5, "bond_from_its_Al_to_Ru_ang": 2.53}, "vdW-DF2": {"lattice_longer_by_percent": 3.6, "binding": "Its Cl is bonded to 1 Ru of the surface; its Al is bonded to 2 Ru of the surface.", "bond_from_its_Cl_to_Ru_ang": 2.57}}, "orbital_levels_from_the_vacuum_eV": {"about": "An empty level within 1.2 eV of the vacuum is left out.", "r²SCAN+rVV10": {"free_adsorbate": {"highest_filled": -6.88}}}, "runs_below": "They are those on the slab with its adsorbate, and any that ran out of memory. The references' had like inputs, and are left out with their warnings. The first steps were stopped after six on purpose, which the DFT code can call a failure.", "run_times": ["relaxations with a learned potential, and not DFT, 2 runs (74 atoms): 1 to 40 s each on one shared H100.", "anneals by molecular dynamics, and relaxations with a learned potential, and not DFT (74 atoms): 25 s on one shared H100.", "search for poses with the learned potential PET-MAD-S 1.6.0 and D3 (74 atoms): 1,024 s on 16 vCPUs (AMD EPYC).", "r²SCAN+rVV10 first steps from several poses in the DFT code, 4 runs (74 atoms): 172 to 854 s each on 8 vCPUs (AMD EPYC).", "r²SCAN+rVV10 relaxation, 5 runs (74 atoms): 209 to 357 s each on 8 vCPUs (AMD EPYC).", "r²SCAN+rVV10 single point, 4 runs (74 atoms): 327 to 591 s each on 8 vCPUs (AMD EPYC).", "rev-vdW-DF2 relaxation, 2 runs (74 atoms): 95 to 252 s each on 8 vCPUs (AMD EPYC).", "rev-vdW-DF2 single point, 2 runs (74 atoms): 82 to 105 s each on 8 vCPUs (AMD EPYC).", "vdW-DF2 relaxation, 2 runs (74 atoms): 356 to 371 s each on 8 vCPUs (AMD EPYC).", "vdW-DF2 single point, 2 runs (74 atoms): 84 to 88 s each on 8 vCPUs (AMD EPYC).", "run in the DFT code that needed more memory: 62 s on 8 vCPUs (AMD EPYC)."]}